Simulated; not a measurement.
{"formula": "Mg2Cr3TiS8", "space_group": "R-3m", "property": "dielectric response", "method": {"name": "r²SCAN finite displacements for the vibrations and the Born charges, by forces and Berry phases, and HSE06 perturbation theory for the electronic permittivity, at 0 K, in its magnetic order", "program": "dft", "known_error": "In our tests of this method on magnetic insulators in which HSE06 gave a value, most of them with a U, the electronic permittivity was typically 5% from the measured one (12 crystals, whose mean errors reached 10%), and the static one typically 7% (15, many measured at room temperature, whose mean errors reached 21%)."}, "notes": ["Perturbation theory here doesn't take r²SCAN with spin, so the electronic permittivity is HSE06's, on the same structure.", "The indices and the reflectance, at normal incidence, hold well below the gap and above the vibrations, and the polarisability is by Clausius and Mossotti's relation. A single permittivity is a mean over directions, and the single index and the reflectance follow from the mean electronic permittivity. The principal indices are listed lowest first, and the birefringence is their spread.", "Tensors have x along a and y in the plane of a and b, and a Born tensor is that of the atom at its site's listed position, with a row for each direction of the field. An element's sites are numbered in the structure's order.", "The listed frequencies are harmonic, at Γ and transverse, with each degenerate set given once. Stability away from Γ wasn't calculated.", "The remaining notes are on the crystal's structure and ground state.", "r²SCAN can choose the wrong magnetic order, or give one to a crystal that really has none."], "caution": "Some of these results are doubtful; see the notes after them.", "values": {"static_permittivity": 10.7, "electronic_permittivity": 6.63, "ionic_permittivity": 4.06, "refractive_index": 2.57, "principal_refractive_indices": [2.568, 2.577, 2.577], "birefringence": 0.009, "reflectance_below_the_gap": 0.194, "electronic_polarisability_Å3_per_formula_unit": 41.8, "static_permittivity_tensor": [[10.7, 0, 0], [0, 10.7, 0], [0, 0, 10.7]], "electronic_permittivity_tensor": [[6.64, 0, 0], [0, 6.64, 0], [0, 0, 6.6]], "born_charges_e": [{"site": "Mg", "mean": 2.22, "tensor": [[2.16, 0, 0], [0, 2.16, 0], [0, 0, 2.32]]}, {"site": "Cr", "mean": 2.3, "tensor": [[1.53, 0, 0], [0, 3.77, -0.44], [0, -0.38, 1.62]]}, {"site": "Ti", "mean": 3.19, "tensor": [[2.17, 0, 0], [0, 2.17, 0], [0, 0, 5.23]]}, {"site": "S1", "mean": -1.71, "tensor": [[-1.85, 0, 0], [0, -1.85, 0], [0, 0, -1.44]]}, {"site": "S2", "mean": -1.85, "tensor": [[-1.64, -0.25, -0.13], [-0.25, -1.94, 0.07], [0.13, -0.08, -1.97]]}], "infrared_active_frequencies_cm-1": [125, 136, 142, 184, 276, 282, 287, 292, 292, 296, 307, 359, 376, 383], "permittivity_that_each_adds": [0.04, 0.56, 0.01, 0.02, 0.06, 0.79, 0.03, 1.12, 0.03, 0.3, 0.39, 0.09, 0.14, 0.47], "other_optical_frequencies_cm-1": [126, 184, 184, 223, 224, 238, 280, 285, 291, 367, 381, 383], "highest_polar_longitudinal_frequency_cm-1": 415}, "structure": {"cell": {"a": 7.256, "c": 17.653}, "sites": [["Mg", "6c", 0, 0, 0.3759], ["Cr", "9d", 0.5, 0, 0.5], ["Ti", "3a", 0, 0, 0], ["S", "6c", 0, 0, 0.2376], ["S", "18h", 0.1523, 0.8477, 0.0893]], "relaxed_in": "r²SCAN", "starting_structure": "a calculated one from the Materials Project"}, "ground_state": {"method": "r²SCAN", "program": "dft", "energy_above_hull_meV_per_atom": 27, "magnetic_order": "ferromagnetic"}, "notes_on_the_results": {"notes": ["Of the 4.06 that the ions add to the mean permittivity, 1.12 comes from the vibration at 292 cm⁻¹ (kinetic energy 49% Cr and 44% S), 0.79 from that at 282 cm⁻¹ (45% S, 42% Ti and 13% Cr) and 0.56 from that at 136 cm⁻¹ (41% S, 32% Cr and 21% Mg). The polar vibrations' mean frequency, weighted by what each adds and taken over inverse squares, is 242 cm⁻¹.", "The lowest optical vibration's kinetic energy is 40% S, 33% Ti and 27% Cr, and the highest one's 63% S and 22% Mg.", "Where the gap without exact exchange is narrow or closed, as it is here, HSE06's electronic permittivity can be far off.", "Whether it has a gap depends on its magnetic state, since it is a metal in at least one other that was tried.", "The structure's symmetry forbids piezoelectricity.", "For comparison, the crystal was relaxed again and calculated wholly in PBEsol, with a U of 2.8 eV on Cr and 4 eV on Ti. Its volume there is 0.4% smaller. Its gap on the k-mesh is then 1.27 eV. That gives a mean electronic permittivity of 7.87 and a static one of 11.1, with the lowest vibration at 118 cm⁻¹. That relaxation, and any run in PBEsol with phonons or Berry phases, count in this record's times, but not in its values.", "The remaining notes are on the crystal's structure and ground state.", "Without a U, the gap in r²SCAN of a compound with moments on an open d shell can be several times too narrow."]}, "run_times": {"this_property": ["r²SCAN finite-difference Γ-point phonons with their ground state (14 atoms, 5×5×5 k-mesh, spin-polarised): 2.4 min on 16 vCPUs (AMD EPYC).", "r²SCAN single point with Berry-phase polarisation (14 atoms, 5×5×5 k-mesh, spin-polarised): 20 s on 4 vCPUs (Intel Xeon).", "r²SCAN single point with Berry-phase polarisation, 11 runs (14 atoms, 5×5×5 k-mesh, spin-polarised): 11 to 37 s each on 16 vCPUs, summing to 3.9 min.", "HSE06 single point (14 atoms, 3×3×3 k-mesh, spin-polarised): 34 s on 16 vCPUs (Intel Xeon).", "HSE06 DFPT permittivity and Born charges with their ground state (14 atoms, 3×3×3 k-mesh, further k-points of its own for the field's response, spin-polarised): 9.2 min on 32 vCPUs (AMD EPYC).", "PBEsol+U single point, 5 runs (14 atoms, spin-polarised): from 6 s (3×3×3 k-mesh, light settings) to 19 s (5×5×5 k-mesh) on 4 vCPUs (AMD EPYC), summing to 54 s.", "PBEsol+U search for the lowest filling of the orbitals, 2 runs (14 atoms, 2×2×2 k-mesh, spin-polarised, light settings): 4 to 30 s each on 4 vCPUs (AMD EPYC).", "PBEsol+U relaxation (14 atoms, 50 k-points, spin-polarised, 5 steps): 24 s on 4 vCPUs (AMD EPYC).", "PBEsol+U single point with band energies (14 atoms, 5×5×5 k-mesh, bands at 34 k-points, spin-polarised): 10 s on 16 vCPUs (AMD EPYC).", "PBEsol+U single point with band energies, 2 runs (14 atoms, 5×5×5 k-mesh, spin-polarised): 18 s (bands at 16 k-points) and 26 s (bands at 15 k-points) on 4 vCPUs (AMD EPYC).", "PBEsol+U DFPT Γ-point phonons, permittivity and Born charges with their ground state (14 atoms, 108 k-points, 144-point k-mesh for the field's response in a reduced basis, spin-polarised): 4.6 min on 16 vCPUs (AMD EPYC).", "Together these used 8.2 vCPU-hours."]}}